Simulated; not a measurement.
{"formula": "AgTe", "space_group": "C2/m", "property": "relaxed structure and formation energy", "method": {"name": "r²SCAN+rVV10", "program": "dft"}, "notes": ["A learned potential took the relaxation's first steps, and DFT finished it. No distortion of lower symmetry was looked for, except any that an order of spins or orbitals brings, so the crystal may be unstable against one.", "The values with spin–orbit coupling rest on a further run, with no atom moved. All the others leave it out.", "The hull is built from a list of measured and predicted phases of these elements, in the same method. Most of those were relaxed by a learned potential and then loosely by DFT, which in a few left the potential's cell as it was.", "In our tests the cohesive energies of 22 transition metals missed by 0.4 eV per atom on average, and a compound carries its elements' errors in proportion.", "The states at the Fermi level are averaged over about 0.1 eV.", "The formation energy is relative to fcc Ag and trigonal Te."], "structure": {"cell": {"a": 12.631, "b": 4.036, "c": 4.132, "beta": 105.54}, "sites": [["Ag", "4i", 0.1667, 0, 0.0213], ["Te", "4i", 0.3862, 0, 0.5154]], "relaxed_in": "r²SCAN+rVV10", "before_relaxation": {"source": "a calculated one from the Alexandria database", "space_group": "C2/m", "cell": {"a": 12.799, "b": 4.077, "c": 4.142, "beta": 102.1}, "sites": [["Ag", "4i", 0.1657, 0, 0.0313], ["Te", "4i", 0.3844, 0, 0.4974]]}}, "values": {"formation_energy_eV_per_atom": 0.046, "energy_above_hull_meV_per_atom": 107, "cohesive_energy_eV_per_atom": 2.79, "band_gap_eV": 0.0, "states_at_fermi_level_per_eV_per_atom": 0.32, "unenhanced_sommerfeld_coefficient_mJ_per_K2_per_mol_of_atoms": 0.74, "density_g_per_cm3": 7.71, "volume_Å3_per_atom": 25.37, "magnetic_order": "none", "formation_energy_with_spin_orbit_eV_per_atom": 0.049, "band_gap_with_spin_orbit_eV": 0.0, "states_at_fermi_level_with_spin_orbit_per_eV_per_atom": 0.32, "dimensions_of_bonding": 3, "is_polar": false, "nearest_neighbours_Å": {"Te–Te": 2.91, "Ag–Te": 2.94}, "neighbours": {"Ag": "5 Te (2 at 2.94, 1 at 2.97 and 2 at 2.98 Å) and 2 Ag at 2.95 Å", "Te": "1 Te at 2.91 Å and 5 Ag (2 at 2.94, 1 at 2.97 and 2 at 2.98 Å)"}, "lowest_mixture_of_other_formulas": [{"formula": "Ag2Te", "space_group": "P2_1/c", "share_of_atoms": 0.75, "formation_energy_eV_per_atom": -0.081, "structure_is_from": "the Materials Project"}, {"formula": "Te", "share_of_atoms": 0.25}], "energy_above_that_mixture_meV_per_atom": 107}, "measured": ["Measured on AgTe (orthorhombic, Pnma): band gap 0.73 eV.", "Measured on AgTe (empressite, Pnma): density 7.51 g/cm³ (natural massive mineral).", "Measured on AgTe (empressite, Pnma): density 7.58 g/cm³ (from X-ray cell).", "Measured on AgTe (empressite, Pnma): density 7.5 g/cm³ (given as specific gravity).", "Measured on AgTe (Pnma): volume 25.74 Å³/atom (diffraction)."], "notes_on_the_results": {"notes": ["Through its 5 Te, Ag shares edges with 8 Ag, and corners with 4 Ag (Ag–Te–Ag 155°).", "Another structure of this formula, a measured one (COD 9003495) in space group Pnma, lies 98 meV per atom below the crystal. That structure has a formation energy of −0.053 eV per atom and 25.9 Å³ per atom, and is listed with 32 atoms in its primitive cell. On its own mesh of k-points, that structure's gap is 0.6 eV in r²SCAN+rVV10 (a full calculation, which looks between those k-points, may find it up to 1 eV narrower, or closed).", "No lower state came from starting with parallel spins."], "on_the_method": {"known_error": "On compounds with a large volume per atom in our tests, it missed measured formation enthalpies by 0.06 eV per atom and volumes by 1.7% on average. Its competing phases and elements may have used any of our builds. Put on one zero, their energies agreed within 0.13 meV per atom in nine of ten, but about one magnetic run in fifty ended in another state."}}, "run_times": {"relaxation_and_ground_state": ["The learned potential PET-MAD, first guess at the structure, which DFT may not use (4 atoms): 12 s on 4 vCPUs (AMD EPYC).", "r²SCAN+rVV10 single point, 4 runs (4 atoms): from 9 s (336 k-points, light settings) to 18 s (336 k-points, spin-polarised, light settings) on 4 vCPUs (Intel Xeon), summing to 56 s.", "r²SCAN+rVV10 relaxation, 2 runs (4 atoms): 11 s (405 k-points, 9 steps) and 38 s (2,304 k-points, 6 steps) on 16 vCPUs (Intel Xeon).", "r²SCAN+rVV10 single point with band energies (4 atoms, 450 k-points, bands at 554 k-points): 6 s on 16 vCPUs (AMD EPYC).", "r²SCAN+rVV10 single point with density of states (4 atoms, 1,620 k-points): 10 s on 16 vCPUs (AMD EPYC).", "r²SCAN+rVV10+SOC single point with density of states (4 atoms, 1,620 k-points): 23 s on 16 vCPUs (AMD EPYC).", "Together these used 28 vCPU-minutes."]}}